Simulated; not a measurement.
{"property": "binding energies and charge levels of a defect pair", "host": "monoclinic ZrO₂", "formula": "ZrO2", "space_group": "P2_1/c", "defect": "Cl on a site of O next to Ga on a site of Zr", "symbol": "Cl_O–Ga_Zr", "method": "The defects' values and the gaps are calculated by DFT, and not measured. The main ones are the hybrid HSE06's, with PBE0's and r²SCAN's beside them where those were obtained. The program is the DFT code, a plane-wave PAW code, at 420 eV, with one mean-value k-point in each supercell. In every functional the cell is held at r²SCAN's lattice, and the host's sites and the distances between them are r²SCAN's. At each charge r²SCAN relaxed many starts in the small cell (sites, bonds made or broken, spins and random moves), and the best of those in the main cell. HSE06 then relaxed the best few at the charges that might be stable, with further starts where a carrier might settle on one atom. PBE0, whose gap is wider, relaxed HSE06's lowest states again. Charged cells have Kumagai and Oba's correction (Phys. Rev. B 89, 195205), by our own code, with the static permittivity. Band edges are the perfect crystal's in the same functional, a hybrid's from a coarse mesh plus r²SCAN's change to a fine one, and they aren't shifted to the measured gap. As a check of the size, r²SCAN's lowest structures were relaxed again in the large cell. There is no spin–orbit coupling, dispersion term or vibrational energy. Each run's spin is collinear and fixed. Open shells with no net spin were tried only on dangling bonds in a covalent crystal, or where some moments had turned over by themselves. Holes on separate anions were mostly tried only with parallel spins, so their net spin is undecided.", "known_error": "Against 60 measured levels of pairs, most of them in Si and none a deep one in an oxide, this method's HSE06 missed by 0.09 eV on average and by at most 0.42, so close levels or spins may be in the wrong order, and 14 of the 60 came out metastable or at or beyond a band's edge. Against 18 measured binding energies HSE06 missed by 0.21 eV on average and by at most 0.74, nearly always binding too strongly. Other functionals' values weren't checked against measurements. Levels in wide-gap oxides and nitrides are probably less sure, since they move with the share of exact exchange. The large cell moved about 95% of r²SCAN's levels and bindings by 0.09 eV or less, though it tends to move a layered host's further. Searching 61 defects again, with three times the random moves, found a lower state in HSE06 for 5 of them, by 0.2 to 0.5 eV, and at 7 of 183 stable charges.", "definitions": "The two parts are nearest neighbours of their kinds of site, and an interstitial lies beside its partner or on an atom beside it. A binding energy is the separate parts' energy less the pair's, so it's positive where they attract. At a fixed charge the parts share it in the cheapest way that their counted states allow, which may leave a hole (h⁺) or an electron (e⁻) to the crystal. At a given Fermi level each has its own stable charge, and electrons come and go at that level. A neutral defect is the lowest of its neutral state and its charged ones with their carriers given to the crystal, at the band's edge or self-trapped. Each charge has the lowest sites, shape and spin that were found for it, so a level may join states on unlike sites. Levels are thermodynamic. Stable charges, structures and unlabelled values are HSE06's. A level at or just beyond an edge is of a localised state, and may lie inside the real gap, above all where HSE06's is too narrow. Another functional's values are for the same charges, from its own valence band, and may lie outside its own gap. They're left out where no such state was obtained in it, or its lowest isn't counted. A state isn't counted if a carrier has over 30% of its weight spread on the far half of the atoms, so shallow, hydrogen-like levels are missing, and such a donor or acceptor shows as charged across the gap. Nor is one in which the host breaks down at an extreme charge, by joining its anions with more holes than the parts bring or by further atoms leaving their sites, though most that have a milder charge's shape do count, as do most pairs with v_O at +2. Such states weren't searched in full. A state's energy is its cell's less the perfect cell's, with its electrons exchanged at the valence band's top and no reservoir for its atoms. Its nearest atoms are in Å from its middle. An atom's moment is the spin in its share of the cell, which can be a neighbour's dangling bond's. A small v is a vacancy.", "notes_with_values_in_HSE06_unless_they_name_another_method": ["Some of these results are doubtful; see the notes after them."], "band_gap_eV": {"HSE06": 5.21, "PBE0": 5.97, "r2SCAN": 4.16}, "binding_energies": {"at_fixed_charge": [{"reaction": "Cl_O(+3) + Ga_Zr(+1) → Cl_O–Ga_Zr(+4)", "doubt": "Undecided, since in HSE06 it would move by -0.5 eV with the rearranged states that aren't counted.", "binding_eV": {"HSE06": 2.2, "PBE0": 2.2}}, {"reaction": "Cl_O(+1) + Ga_Zr(-1) → Cl_O–Ga_Zr(0)", "binding_eV": {"HSE06": 1.55, "PBE0": 1.55, "r2SCAN": 1.47, "r2SCAN_in_the_large_cell": 1.48}}, {"reaction": "Cl_O(-1) + Ga_Zr(-1) → Cl_O–Ga_Zr(-2)", "binding_eV": {"HSE06": 1.52, "PBE0": 1.58, "r2SCAN": 1.33, "r2SCAN_in_the_large_cell": 1.37}}], "by_fermi_level_in_HSE06": [{"fermi_level": "the host's own trapped hole's", "reaction": "Cl_O(+3) + Ga_Zr(+2) + e⁻ → Cl_O–Ga_Zr(+4)", "doubt": "Undecided, since in HSE06 it would move by -1.0 eV with the rearranged states that aren't counted.", "binding_eV": {"HSE06": 2.12}}, {"fermi_level": "mid-gap", "reaction": "Cl_O(+1) + Ga_Zr(-1) → Cl_O–Ga_Zr(0)", "binding_eV": {"HSE06": 1.55}}, {"fermi_level": "the conduction band's bottom", "reaction": "Cl_O(-1) + Ga_Zr(-1) → Cl_O–Ga_Zr(-2)", "binding_eV": {"HSE06": 1.52}}], "between_neutral_defects_in_HSE06": {"binding_eV": {"HSE06": 5.62}, "with_their_carriers_in_the_crystal": []}}, "stable_charges_in_HSE06": [4, 0, -2], "charge_transition_levels": [{"transition": "(+4/0)", "above_valence_band_eV": {"HSE06": 0.76, "PBE0": 1.13, "r2SCAN": -0.01, "r2SCAN_in_the_large_cell": -0.01}, "below_conduction_band_in_HSE06_eV": 4.45}, {"transition": "(0/-2)", "above_valence_band_eV": {"HSE06": 4.99, "PBE0": 5.38, "r2SCAN": 4.2, "r2SCAN_in_the_large_cell": 4.19}, "below_conduction_band_in_HSE06_eV": 0.22}], "levels_of_metastable_charges_between": [{"transition": "(+4/+3)", "above_valence_band_eV": {"HSE06": 1.07}, "below_conduction_band_in_HSE06_eV": 4.13}, {"transition": "(+3/+2)", "above_valence_band_eV": {"HSE06": 0.51}, "below_conduction_band_in_HSE06_eV": 4.7}, {"transition": "(+2/+1)", "above_valence_band_eV": {"HSE06": 0.84, "r2SCAN": -0.03}, "below_conduction_band_in_HSE06_eV": 4.36}, {"transition": "(+1/0)", "above_valence_band_eV": {"HSE06": 0.6, "r2SCAN": 0.0}, "below_conduction_band_in_HSE06_eV": 4.61}, {"transition": "(0/-1)", "above_valence_band_eV": {"HSE06": 5.06, "r2SCAN": 4.23}, "below_conduction_band_in_HSE06_eV": 0.15}, {"transition": "(-1/-2)", "above_valence_band_eV": {"HSE06": 4.92, "r2SCAN": 4.18}, "below_conduction_band_in_HSE06_eV": 0.28}], "parts_alone": {"Cl_O": {"stable_charges_in_HSE06": [3, 1, 0, -1], "charge_transition_levels": [{"transition": "(+3/+1)", "above_valence_band_eV": {"HSE06": 0.55, "PBE0": 0.93, "r2SCAN": -0.18, "r2SCAN_in_the_large_cell": -0.17}, "below_conduction_band_in_HSE06_eV": 4.65}, {"transition": "(+1/0)", "above_valence_band_eV": {"HSE06": 4.86, "PBE0": 5.26, "r2SCAN": 4.05, "r2SCAN_in_the_large_cell": 4.04}, "below_conduction_band_in_HSE06_eV": 0.35}, {"transition": "(0/-1)", "above_valence_band_eV": {"HSE06": 5.1, "PBE0": 5.52, "r2SCAN": 4.22, "r2SCAN_in_the_large_cell": 4.22}, "below_conduction_band_in_HSE06_eV": 0.11}], "levels_of_metastable_charges_between": [{"transition": "(+3/+2)", "above_valence_band_eV": {"HSE06": 0.73, "PBE0": 1.1, "r2SCAN": -0.15, "r2SCAN_in_the_large_cell": -0.14}, "below_conduction_band_in_HSE06_eV": 4.48}, {"transition": "(+2/+1)", "above_valence_band_eV": {"HSE06": 0.37, "PBE0": 0.75, "r2SCAN": -0.22, "r2SCAN_in_the_large_cell": -0.21}, "below_conduction_band_in_HSE06_eV": 4.83}]}, "Ga_Zr": {"stable_charges_in_HSE06": [2, 1, 0, -1], "charge_transition_levels": [{"transition": "(+2/+1)", "above_valence_band_eV": {"HSE06": 0.26, "PBE0": 0.63}, "below_conduction_band_in_HSE06_eV": 4.95}, {"transition": "(+1/0)", "above_valence_band_eV": {"HSE06": 0.48, "PBE0": 0.86}, "below_conduction_band_in_HSE06_eV": 4.73}, {"transition": "(0/-1)", "above_valence_band_eV": {"HSE06": 0.78, "PBE0": 1.17, "r2SCAN": 0.15, "r2SCAN_in_the_large_cell": 0.14}, "below_conduction_band_in_HSE06_eV": 4.42}]}}, "states": [{"method": "HSE06", "charge": 4, "stable_for_fermi_levels_eV": [0.0, 0.76], "net_spin_μB": 0, "structure": "One Cl lies between the sites, with 2 O at 1.52 to 1.55 Å, 1 Ga at 2.48 Å and 1 Zr at 2.82 Å. One Ga lies between the sites, with 5 O at 1.87 to 2.01 Å, 1 Cl at 2.48 Å and 2 Zr at 2.77 to 2.85 Å. A 7-fold site of Zr is empty, 1.04 Å from the Cl and 1.45 Å from the Ga. A 3-fold site of O is empty, 1.48 Å from the Cl and 3.32 Å from the Ga. The two empty sites are 2.07 Å apart. Those two atoms are 2.48 Å apart.", "energy_eV": {"HSE06": -107.594}, "of_which_Kumagai_Oba_correction_eV": 1.169, "nearest_atoms": ["Cl 0.66 -0.45 0.17", "Ga -1.75 -0.10 -0.28", "O 0.99 -1.63 -0.73", "O 0.60 -0.96 1.64", "O -1.95 -1.47 0.98", "O -1.14 1.23 -1.51", "O -1.56 -1.34 -1.73", "O -3.54 0.64 0.05", "O -1.50 1.28 1.16", "Zr 2.72 2.53 -0.62", "O 3.51 1.33 1.03", "Zr 2.39 0.20 2.31", "O 1.74 1.50 -2.19", "O 0.99 1.57 2.74", "O 0.87 3.36 -0.74", "Zr -2.61 2.52 -0.56", "O 3.24 -1.38 0.91", "Zr -3.04 0.15 2.24", "Zr -2.17 0.22 -3.22"], "next_state_found": {"method": "HSE06", "higher_by_eV": {"HSE06": 0.37}, "net_spin_μB": 0, "structure": "One Cl lies between the sites, with 2 O at 1.57 to 1.59 Å, 1 Ga at 2.56 Å and 3 Zr at 2.94 to 3.11 Å. One Ga lies 0.89 Å from a 7-fold site of Zr, with 5 O at 1.85 to 2.12 Å and 1 Cl at 2.56 Å. A 3-fold site of O is empty, 2.96 Å from the Cl and 2.68 Å from the Ga. Those two atoms are 2.56 Å apart. Of the host's other atoms, these have drawn apart: Zr–O from 2.05 to 3.14 Å."}}, {"method": "HSE06", "charge": 3, "stable_for_fermi_levels_eV": null, "net_spin_μB": 1, "structure": "One Cl lies between the sites, with 1 O at 1.62 Å, 1 Ga at 2.39 Å and 1 Zr at 2.88 Å. One Ga lies between the sites, with 5 O at 1.86 to 2.29 Å, 1 Cl at 2.39 Å and 1 Zr at 2.85 Å. A 7-fold site of Zr is empty, 1.31 Å from the Cl and 1.11 Å from the Ga. A 3-fold site of O is empty, 1.26 Å from the Cl and 2.99 Å from the Ga. The two empty sites are 2.07 Å apart. Those two atoms are 2.39 Å apart. Its largest moments, in μB, are 0.66 on O and 0.31 on O.", "energy_eV": {"HSE06": -106.521}, "of_which_Kumagai_Oba_correction_eV": 0.612}, {"method": "HSE06", "charge": 2, "stable_for_fermi_levels_eV": null, "net_spin_μB": 0, "structure": "One Cl lies between the sites, with 1 O at 1.64 Å, 1 Ga at 2.42 Å and 3 Zr at 2.84 to 3.17 Å. One Ga lies 0.58 Å from a 7-fold site of Zr, with 5 O at 1.89 to 2.17 Å and 1 Cl at 2.42 Å. A 3-fold site of O is empty, 1.55 Å from the Cl and 2.48 Å from the Ga. Those two atoms are 2.42 Å apart.", "energy_eV": {"HSE06": -106.016}, "of_which_Kumagai_Oba_correction_eV": 0.278}, {"method": "HSE06", "charge": 1, "stable_for_fermi_levels_eV": null, "net_spin_μB": 1, "structure": "One Cl lies 0.45 Å from a 3-fold site of O, with 1 Ga at 2.34 Å, 2 Zr at 2.50 to 2.62 Å and 9 O at 2.72 to 3.18 Å. One Ga lies 0.57 Å from a 7-fold site of Zr, with 4 O at 1.89 to 2.07 Å and 1 Cl at 2.34 Å. Those two atoms are 2.34 Å apart. Its largest moments, in μB, are 0.64 on O and 0.31 on O.", "energy_eV": {"HSE06": -105.171}, "of_which_Kumagai_Oba_correction_eV": 0.046}, {"method": "HSE06", "charge": 0, "stable_for_fermi_levels_eV": [0.76, 4.99], "net_spin_μB": 0, "structure": "One Cl lies on a 3-fold site of O, with 1 Ga at 2.33 Å, 2 Zr at 2.49 to 2.53 Å and 9 O at 2.70 to 3.06 Å. One Ga lies 0.60 Å from a 7-fold site of Zr, with 5 O at 1.89 to 2.11 Å and 1 Cl at 2.33 Å. Those two atoms are 2.33 Å apart.", "energy_eV": {"HSE06": -104.572}, "of_which_Kumagai_Oba_correction_eV": 0, "nearest_atoms": ["Cl -0.56 -0.92 0.44", "Ga 0.56 0.92 -0.44", "O 1.65 2.15 -1.37", "O -1.18 1.71 -0.48", "O 1.20 1.85 1.21", "O -0.20 0.00 -2.13", "O 2.01 -0.50 -0.98", "Zr -2.65 -2.26 0.35", "Zr 0.11 -1.76 2.73", "O 1.73 -0.78 1.86", "O -1.69 -2.81 2.21", "O -1.31 -3.66 -0.35", "O -3.13 -0.69 -1.04"]}, {"method": "HSE06", "charge": -1, "stable_for_fermi_levels_eV": null, "net_spin_μB": 1, "structure": "One Cl lies 0.32 Å from a 3-fold site of O, with 1 Ga at 2.34 Å, 2 Zr at 2.51 to 2.54 Å and 9 O at 2.71 to 3.07 Å. One Ga lies 0.58 Å from a 7-fold site of Zr, with 5 O at 1.90 to 2.11 Å and 1 Cl at 2.34 Å. Those two atoms are 2.34 Å apart. Its largest moments, in μB, are 0.36 on Zr.", "energy_eV": {"HSE06": -99.513}, "of_which_Kumagai_Oba_correction_eV": 0.086}, {"method": "HSE06", "charge": -2, "stable_for_fermi_levels_eV": [4.99, 5.21], "net_spin_μB": 0, "structure": "One Cl lies between the sites, with 3 Zr at 2.55 to 2.87 Å, 1 Ga at 2.56 Å and 8 O at 2.73 to 3.06 Å. One Ga lies between the sites, with 3 O at 1.89 to 2.22 Å and 1 Cl at 2.56 Å. A 7-fold site of Zr is empty, 1.95 Å from the Cl and 1.51 Å from the Ga. A 3-fold site of O is empty, 1.04 Å from the Cl and 1.97 Å from the Ga. The two empty sites are 2.05 Å apart. Those two atoms are 2.56 Å apart.", "energy_eV": {"HSE06": -94.59}, "of_which_Kumagai_Oba_correction_eV": 0.334, "nearest_atoms": ["Cl -0.06 1.05 -0.63", "Ga -0.16 -1.10 0.76", "O -1.07 -1.84 -0.72", "O 1.37 -2.29 1.04", "Zr 0.30 1.36 2.20", "O -1.37 -2.60 1.87", "Zr -2.37 1.98 -0.06", "O -1.42 2.49 1.76", "O 1.95 -2.43 -1.72", "O 2.52 0.53 -1.61", "O 2.03 0.49 1.39", "O 0.10 -0.30 -3.00", "O -1.16 3.55 -0.69", "Zr 1.16 1.41 -3.07", "O 1.78 3.02 -1.65", "O -1.11 0.18 3.22", "O 1.37 3.04 0.99", "O -2.89 0.42 -1.42", "O -3.31 0.36 1.21"]}], "search": {"charges_tried": [-6, -5, -4, -3, -2, -1, 0, 1, 2, 3, 4, 5, 6], "r2SCAN_relaxations_in_the_small_cell": 810, "r2SCAN_relaxations_in_the_main_cell": 81, "HSE06_relaxations": 39}, "host_crystal": {"lattice": "relaxed in r²SCAN", "primitive_cell_Å": ["5.1540 0.0000 -0.0098", "0.0000 5.2256 0.0000", "-0.8618 0.0000 5.2606"], "atoms_Å": ["Zr 0.9036 0.2201 1.5249", "Zr 3.3885 5.0055 3.7259", "Zr 3.8195 2.8328 1.0956", "Zr 0.4727 2.3927 4.1552", "O -0.1904 3.8812 2.7459", "O 4.4826 1.3444 2.5049", "O 4.0516 1.2684 5.1352", "O 0.2405 3.9572 0.1156", "O 1.6574 0.8734 3.4432", "O 2.6348 4.3522 1.8076", "O 2.2039 3.4861 4.4379", "O 2.0883 1.7394 0.8129"], "static_permittivity_in_r2SCAN_xx_yy_zz": [22.5, 21.0, 16.8], "supercells": {"small": {"atoms": 72, "nearest_image_Å": 9.6}, "main": {"atoms": 144, "nearest_image_Å": 12.5, "matrix": [[-1, -2, -1], [1, -2, 1], [-2, 1, 1]], "k_point": [0.23, -0.23, 0.208]}, "large": {"atoms": 288, "nearest_image_Å": 16}}}, "notes_on_the_results": {"notes_with_values_in_HSE06_unless_they_name_another_method": ["As the cell gives it, Cl_O–Ga_Zr would also take the charge -3 within 0.3 eV of the conduction band. That isn't counted, as those electrons may be the host's own, and so may those of any level as near to that band.", "Cl_O–Ga_Zr(+3) has a state in which atoms of the host have joined or left their sites, which isn't counted, whether the host or a guest holds the further holes. It would lie under the less positive charges for a Fermi level below 0.83 eV.", "Cl_O–Ga_Zr(+4) has a state in which atoms of the host have joined or left their sites, which isn't counted, whether the host or a guest holds the further holes. It would lie under the less positive charges for a Fermi level below 0.99 eV. The state that is given lies 0.95 eV above it.", "Cl_O(+3) has a state in which atoms of the host have joined or left their sites, which isn't counted, whether the host or a guest holds the further holes. It would lie under the less positive charges for a Fermi level below 0.82 eV. The state that is given lies 0.54 eV above it.", "Cl_O(+5) has a state in which atoms of the host have joined or left their sites, which isn't counted, whether the host or a guest holds the further holes. It would lie under the less positive charges for a Fermi level below 0.39 eV.", "Ga_Zr(+1) has a state in which atoms of the host have joined or left their sites to take the further holes, which isn't counted. It would lie under the less positive charges for a Fermi level below 1.09 eV. The state that is given lies 0.91 eV above it.", "Ga_Zr(+2) has a state in which atoms of the host have joined or left their sites to take the further holes, which isn't counted. It would lie under the less positive charges for a Fermi level below 0.99 eV. The state that is given lies 1.46 eV above it.", "In HSE06 the host traps a hole by itself, 0.17 eV from the band's edge, so a further one that a defect holds no more than 0.05 eV deeper isn't counted."]}, "run_times": ["search of many r²SCAN relaxations, four at a time, in the small cell, 16 runs (72 atoms): 758 to 1,996 s each on 16 vCPUs (AMD EPYC, Intel Xeon).", "r²SCAN relaxation, in the main cell, 90 runs: 39 to 376 s each on 8 vCPUs (AMD EPYC, Intel Xeon).", "HSE06 band edges, in the primitive cell (12 atoms): 15 s on 32 vCPUs (AMD EPYC).", "r²SCAN band edges, in the primitive cell, 2 runs (12 atoms): 4 to 33 s each on 32 vCPUs (AMD EPYC).", "HSE06 relaxation, in the main cell, 40 runs: 6 to 22 s each on one H100.", "r²SCAN relaxation, in the large cell, 6 runs: 4 to 11 s each on one H100.", "PBE0 relaxation, in the main cell, 6 runs: 6 to 14 s each on one H100.", "PBE0 band edges, in the primitive cell (12 atoms): 13 s on 32 vCPUs (AMD EPYC)."]}